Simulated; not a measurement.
{"formula": "VMnRh6", "space_group": "P4/mmm", "property": "magnetocrystalline anisotropy and orbital moments", "method": {"name": "r²SCAN with spin–orbit coupling, in the projected form, by second variation, summed by tetrahedra", "program": "dft", "known_error": "On 20 ferromagnetic metals in our tests, given their measured structures and orders, it had the measured easy direction for 16 and the anisotropy constant within a factor of two for 10, but another order can reverse its sign. r²SCAN has no unique form for spins that can tilt. On 60 random magnets with small cells, in the DFT code but with smearing, older PAW data and coarser k-meshes, the spin–orbit part in its multicollinear form, which we trust less, differed from the projected form's by a median of 21%, and had the other sign for 6. In the projected form, second variation came within 10% of self-consistent runs for 56 of the 58 of those that had both."}, "notes": ["In the calculated order, spins are parallel out to 5.36 Å, and opposed in 1/3 of the Mn–Mn pairs at 7.58 Å and in half at 8.47 Å. The real crystal's pattern can be another.", "The anisotropy is for 0 K, and includes the dipolar energy. We haven't tested the orbital moments against measurements.", "An element's sites are numbered as they come in the structure.", "The remaining notes are on the crystal's structure and ground state.", "r²SCAN can give a metal moments that are too large, or that the real one lacks, and can choose the wrong order."], "caution": "The crystal's structure or ground state is in some doubt; see the notes after the results.", "structure": {"cell": {"a": 3.787, "c": 7.579}, "sites": [["V", "1a", 0, 0, 0], ["Mn", "1b", 0, 0, 0.5], ["Rh", "1c", 0.5, 0.5, 0], ["Rh", "1d", 0.5, 0.5, 0.5], ["Rh", "4i", 0, 0.5, 0.2433]], "relaxed_in": "r²SCAN", "starting_structure": "a calculated one from the Alexandria database"}, "values": {"anisotropy_constant_MJ_per_m3": 0.063, "anisotropy_energy_meV_per_magnetic_atom": 0.043, "easy_axis": "c", "direction_is_clear_of_the_k_point_error": false, "orbital_moments_μB": {"spins along c": {"Mn": 0.017, "Rh2": 0.029, "Rh3": 0.007}, "spins along a": {"Mn": 0.02, "Rh2": 0.021, "Rh3": 0.01}}}, "ground_state": {"method": "r²SCAN", "program": "dft", "energy_above_hull_meV_per_atom": 0, "magnetic_order": "antiferromagnetic", "kind_of_order_is_decided_in_this_method": false}, "notes_on_the_results": {"notes": ["Spin–orbit coupling is added to the collinear state by second variation. In r²SCAN the spin moments within atomic spheres are Mn ±3.78, Rh2 ±0.05 μB.", "The easy axis comes out as c. Spins at right angles to it, along a, cost 0.043 meV per magnetic atom more, so K = 0.063 MJ/m³, to within about 0.062 from the k-points and how they are summed. K is too near its error, so which direction is easier isn't settled.", "In meV per magnetic atom, the energy along a less that along c is made of +0.095 from spin–orbit coupling in second variation with smearing, +0.036 from removing the smearing and −0.088 from the dipolar fields between the atoms (without a sample's shape). Half the change in each element's spin–orbit energy is V +0.004, Mn +0.100, Rh −0.018. That splits what two elements cause together equally between them, and would add up to the first part if second order were exact.", "Orbital moments are means over a site's atoms, projected on orthogonalised (Löwdin) atomic orbitals, in second variation, and positive where parallel to the atom's spin.", "The dipolar part is summed over the spin density of the run without spin–orbit coupling. It leaves out each atom's field on itself, taking an atom to be all the points that lie nearest to it.", "In its projected form, r²SCAN sees the spin density only along the direction that is being tested, so a tilt of the spins away from that direction has no exchange field.", "The finest k-mesh has 1,600 points. The directions' energies are summed on it by tetrahedra, which have no smearing but converge more slowly with the k-mesh. The density, the spin and orbital moments and the elements' shares have a Gaussian smearing of 0.1 eV. The PAW data and the cutoff, of 528 eV, are the defaults of the DFT code.", "The remaining notes are on the crystal's structure and ground state.", "The magnetic order is undecided, since the lowest states are too close to rank with confidence."]}, "run_times": {"this_property": ["r²SCAN single point (16 atoms, 200 k-points, spin-polarised): 41 s on 8 vCPUs (Intel Xeon).", "NumPy and SciPy, dipolar sum over the spin density: 10 s on 8 vCPUs (Intel Xeon).", "r²SCAN single point with force-theorem magnetic anisotropy, continued from the converged state (16 atoms, 200 k-points, 1,600-point k-mesh for the non-self-consistent bands, spin-polarised): 7.6 min on 8 vCPUs (Intel Xeon).", "Together these used 67 vCPU-minutes."]}}